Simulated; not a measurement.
{"material": "amorphous SiO₂/largely crystalline HfO₂ with an oxide layer of 50% Mo and 50% Pm", "family": "dipole layers between amorphous silica and largely crystalline hafnia", "design": {"dopant": "Mo", "codopant": "Pm", "share": 50}, "added_cations_1e14_per_cm2": {"Mo": 3.63, "Pm": 3.63}, "method": "Learned potentials made this structure. NEP89 quenched the two films, and PET-MAD relaxed them, and then, with every mass set to 25 u, melted the middle of the stack at 5000 K, held it at 3200 K for 4.5 ps, cooled it to 1400 K in 9 ps and then to 100 K, and relaxed it. r²SCAN in our DFT code at 500 eV (PAW, Γ point, dipole correction) then relaxed it for up to 12 steps, towards 0.12 eV/Å. Atoms tagged 0 stayed where the potentials put them, and those tagged 2 moved as one body. The undoped stacks' and crystalline oxides' values were calculated beforehand in our DFT code, with the same PAW files. A threshold shift is the vacuum step of a blank, which is the same stack with a layer of HfO₂, less this stack's. The learned potential is poor for open 4f shells, so it melted La in place of Pm, and only the DFT relaxation tells the two apart. There Pm is trivalent, with its 4f electrons held in the core, so their levels are left out of the gap.", "check_against_measurements": "This method missed its check: for six elements, differences between mean shifts were 0.32 V off, where 0.25 was allowed and predicting no change gives 0.44. That supports a large change's direction, and not its size. The other quantities are unchecked. No measured shift was compared for Mo. No measured shift was compared for Pm.", "limits": "There is no silicon channel, gate metal or fixed charge, and the layer was put at the interface by hand. The potentials have no explicit long-range electrostatics. PET-MAD's energies favour large dipoles more than r²SCAN's do, so it probably exaggerates differences between layers. The slab's free faces can set its gap. The melt's height is fixed by an assumed volume for each oxide, which the added thickness mostly repeats.", "note": "This is one small glass. Its step scatters from glass to glass by 0.6 to 1.2 V, depending on the layer, so only the mean of many is a prediction. A state's shares are as our DFT code divides it among the atoms, and another division would give other shares.", "caution": "Some of these results are doubtful; see the notes after them.", "zero_of_the_shifts": "The blank only adds HfO₂ to HfO₂, which should shift nothing, yet its vacuum step lies 0.26 ± 0.05 V from that of the stack with no layer, for an unknown cause. So the zero of these shifts is unsure by about that much, and those from the blank were mostly more negative than the measured ones.", "threshold_shift_of_all_cells_V": {"mean": -0.366, "standard_error": 0.074, "cells": 124, "mean_from_the_stack_with_no_layer": -0.095}, "r2SCAN": {"vacuum_step_hafnia_less_silica_eV": -0.815, "slab_gap_eV": 1.923, "highest_filled_state_shares": {"O": 0.95, "Si": 0.0, "Hf": 0.05, "Pm": 0.0, "Mo": 0.0}, "lowest_empty_state_shares": {"O": 0.38, "Si": 0.01, "Hf": 0.01, "Pm": 0.01, "Mo": 0.59}, "threshold_shift_V": -0.6, "largest_force_left_eV_per_angstrom": 0.07, "dopants": {"Mo": {"effective_coordination_number": 4.26, "oxygen_bond_angstrom": 1.814, "share_of_its_oxygens_on_Si": 0.28, "share_of_its_oxygens_on_Hf": 0.33}, "Pm": {"effective_coordination_number": 5.83, "oxygen_bond_angstrom": 2.416, "share_of_its_oxygens_on_Si": 0.25, "share_of_its_oxygens_on_Hf": 0.67}}, "Si_O_Si_bridges": 44, "oxygens_on_one_Si": 8, "O_O_bonds": 0}, "structure_from_the_learned_potentials": {"cell_angstrom": [10.5, 10.5, 30.0], "elements": "O O O O O Si Si O Si Si Si O Si Si O O O Si O Si Si O O Si Si Si O O O O O Si O O O O O O O O Si O O O Si O O O O O O O O Si O O O Si Si O Si Si Si O Si O Si O O O O O Hf O O O Hf O Hf O O O O O O O Hf O O O Hf Hf O O O O Hf O O O O O O Hf Hf O Hf O Hf O O Hf O O Hf Hf O O Hf O Hf O Hf O Hf O Hf O O Hf O Hf O O Hf O O O O O O O Hf Hf O O Pm Pm Mo O O O O Pm O O O O O Mo Pm O Mo O O O O O O Mo", "tags": "10101100000011110010110100110001001100111010000101011100101101001011011021122222121211221221222121211111111222211122211221121112221212122121121111111111111111111111111111", "positions_angstrom": [[7.378, 4.896, 12.45], [6.463, 9.793, 5.206], [3.65, 7.328, 18.989], [7.145, 3.904, 5.587], [5.753, 2.244, 13.201], [9.558, 0.746, 9.039], [5.062, 9.721, 6.044], [4.737, 3.018, 6.13], [2.286, 0.317, 6.124], [1.471, 7.931, 7.393], [6.609, 5.971, 8.479], [3.157, 4.156, 7.86], [2.828, 5.143, 12.016], [7.37, 4.565, 10.85], [1.431, 8.194, 8.982], [4.103, 4.077, 12.115], [5.326, 6.929, 8.105], [5.747, 4.28, 6.322], [3.398, 6.678, 12.137], [3.699, 2.698, 7.32], [1.573, 9.526, 9.884], [2.303, 2.596, 9.816], [3.79, 0.089, 5.488], [6.527, 0.864, 13.598], [8.681, 3.822, 6.155], [6.807, 9.943, 8.474], [0.085, 10.23, 9.833], [4.909, 8.701, 11.797], [4.597, 8.189, 5.934], [6.177, 4.528, 7.873], [0.676, 4.201, 8.499], [3.496, 1.502, 9.732], [8.748, 3.639, 7.775], [8.982, 10.395, 5.267], [6.34, 3.311, 10.827], [6.744, 5.848, 10.074], [1.889, 9.407, 6.836], [8.011, 6.479, 7.759], [9.874, 2.18, 9.698], [7.924, 0.523, 9.104], [2.147, 4.084, 9.178], [4.516, 2.015, 8.539], [8.718, 7.982, 16.114], [9.978, 0.842, 7.483], [9.97, 1.032, 5.867], [5.452, 10.163, 7.583], [8.366, 7.775, 5.444], [9.043, 6.55, 13.534], [2.732, 6.909, 7.141], [2.168, 8.963, 11.295], [0.962, 0.732, 5.26], [10.202, 7.674, 11.239], [2.767, 0.076, 9.464], [3.392, 8.278, 12.105], [9.45, 2.54, 5.508], [2.49, 1.681, 6.997], [6.686, 0.07, 12.193], [7.912, 9.303, 5.785], [6.402, 9.17, 11.432], [6.373, 9.179, 9.817], [9.066, 6.73, 6.499], [5.114, 2.838, 11.824], [4.341, 6.862, 6.795], [4.889, 5.607, 5.89], [1.732, 8.868, 14.44], [9.337, 5.275, 5.817], [9.711, 3.65, 9.063], [4.344, 1.582, 11.111], [0.046, 7.358, 6.829], [2.341, 5.087, 10.428], [8.872, 4.412, 10.254], [7.828, 9.237, 7.419], [9.535, 9.478, 23.254], [9.243, 6.073, 21.01], [0.683, 3.933, 16.626], [0.147, 0.729, 22.974], [6.866, 7.728, 24.345], [5.715, 2.478, 24.784], [4.275, 2.476, 23.264], [2.907, 9.47, 24.726], [6.813, 9.469, 20.765], [0.462, 5.979, 24.79], [8.44, 5.812, 17.883], [5.715, 5.982, 24.784], [6.588, 4.404, 19.03], [9.244, 2.469, 21.19], [6.867, 4.229, 24.35], [2.905, 5.973, 24.738], [8.9, 7.923, 19.013], [0.148, 4.227, 22.977], [9.532, 2.479, 23.257], [5.148, 9.316, 19.314], [2.87, 0.727, 22.779], [5.395, 4.226, 22.968], [2.906, 2.469, 24.743], [6.368, 7.132, 14.157], [9.533, 5.979, 23.253], [4.069, 2.486, 20.978], [0.463, 2.476, 24.794], [5.795, 2.738, 17.249], [8.835, 0.778, 18.877], [9.878, 4.161, 19.259], [6.657, 9.138, 17.336], [10.262, 2.737, 17.777], [8.147, 4.158, 20.655], [4.051, 9.164, 20.964], [2.643, 7.545, 20.755], [5.396, 7.725, 22.959], [4.278, 5.975, 23.264], [2.872, 7.714, 22.778], [8.154, 2.482, 24.722], [7.718, 7.624, 20.745], [3.98, 4.267, 19.028], [3.985, 5.983, 21.208], [1.615, 7.724, 24.363], [1.613, 4.224, 24.37], [8.123, 4.228, 22.765], [9.439, 9.778, 21.06], [6.98, 4.397, 16.973], [8.123, 0.733, 22.765], [6.864, 0.729, 24.347], [6.818, 2.568, 20.696], [2.025, 8.476, 17.781], [8.154, 9.479, 24.715], [5.115, 5.861, 19.613], [0.961, 1.767, 19.198], [7.821, 0.741, 20.672], [2.87, 4.216, 22.786], [0.464, 9.476, 24.791], [4.28, 9.475, 23.256], [6.265, 7.558, 19.222], [1.615, 0.724, 24.365], [0.649, 9.844, 17.649], [0.151, 7.729, 22.969], [5.293, 2.682, 19.364], [5.715, 9.478, 24.777], [8.155, 5.982, 24.717], [1.409, 8.812, 19.816], [8.125, 7.726, 22.762], [5.895, 0.714, 19.091], [0.006, 2.212, 13.638], [5.393, 0.728, 22.962], [0.144, 10.443, 19.455], [10.25, 6.169, 19.082], [0.627, 7.873, 13.843], [8.373, 3.028, 17.185], [2.171, 3.679, 20.524], [0.449, 5.557, 15.014], [9.961, 0.824, 14.399], [1.108, 10.352, 14.61], [9.846, 1.196, 16.145], [7.986, 1.204, 14.298], [6.713, 5.872, 21.003], [4.885, 8.604, 15.64], [3.16, 8.91, 13.607], [0.847, 6.822, 17.559], [1.387, 5.986, 20.277], [5.804, 0.046, 14.803], [6.303, 6.515, 16.813], [7.748, 7.565, 17.449], [7.228, 0.954, 16.881], [3.908, 9.482, 17.647], [7.15, 5.574, 14.133], [8.394, 5.092, 15.373], [9.516, 9.88, 13.151], [7.637, 8.232, 11.939], [2.388, 8.202, 15.774], [5.991, 4.545, 14.967], [1.751, 4.954, 13.189], [9.39, 8.071, 12.644]]}, "structure_after_r2SCAN": {"cell_angstrom": [10.5, 10.5, 30.0], "elements": "O O O O O Si Si O Si Si Si O Si Si O O O Si O Si Si O O Si Si Si O O O O O Si O O O O O O O O Si O O O Si O O O O O O O O Si O O O Si Si O Si Si Si O Si O Si O O O O O Hf O O O Hf O Hf O O O O O O O Hf O O O Hf Hf O O O O Hf O O O O O O Hf Hf O Hf O Hf O O Hf O O Hf Hf O O Hf O Hf O Hf O Hf O Hf O O Hf O Hf O O Hf O O O O O O O Hf Hf O O Pm Pm Mo O O O O Pm O O O O O Mo Pm O Mo O O O O O O Mo", "tags": "10101100000011110010110100110001001100111010000101011100101101001011011021122222121211221221222121211111111222211122211221121112221212122121121111111111111111111111111111", "positions_angstrom": [[7.364, 4.89, 12.416], [6.463, 9.793, 5.206], [3.477, 7.28, 18.795], [7.145, 3.904, 5.587], [5.776, 2.211, 13.165], [9.558, 0.747, 9.04], [5.062, 9.721, 6.044], [4.737, 3.018, 6.13], [2.286, 0.317, 6.124], [1.471, 7.931, 7.393], [6.609, 5.971, 8.479], [3.157, 4.156, 7.86], [2.814, 5.117, 12.028], [7.355, 4.551, 10.829], [1.431, 8.194, 8.974], [4.087, 4.046, 12.114], [5.326, 6.929, 8.105], [5.747, 4.28, 6.322], [3.41, 6.642, 12.13], [3.699, 2.698, 7.32], [1.579, 9.52, 9.88], [2.303, 2.585, 9.798], [3.79, 0.089, 5.488], [6.518, 0.818, 13.576], [8.681, 3.822, 6.155], [6.807, 9.943, 8.474], [0.096, 10.236, 9.829], [4.948, 8.613, 11.738], [4.597, 8.189, 5.934], [6.177, 4.528, 7.873], [0.676, 4.201, 8.499], [3.493, 1.49, 9.727], [8.748, 3.639, 7.775], [8.982, 10.395, 5.267], [6.321, 3.302, 10.797], [6.737, 5.845, 10.069], [1.889, 9.407, 6.836], [8.011, 6.479, 7.759], [9.875, 2.181, 9.696], [7.924, 0.527, 9.098], [2.146, 4.077, 9.179], [4.516, 2.015, 8.539], [8.714, 7.869, 15.981], [9.978, 0.842, 7.483], [9.97, 1.032, 5.867], [5.452, 10.163, 7.583], [8.366, 7.775, 5.444], [9.107, 6.458, 13.418], [2.732, 6.909, 7.141], [2.208, 8.946, 11.268], [0.962, 0.732, 5.26], [10.268, 7.724, 11.162], [2.766, 0.069, 9.441], [3.429, 8.237, 12.063], [9.45, 2.54, 5.508], [2.49, 1.681, 6.997], [6.693, -0.0, 12.186], [7.912, 9.303, 5.785], [6.433, 9.11, 11.407], [6.4, 9.149, 9.794], [9.066, 6.73, 6.499], [5.11, 2.819, 11.812], [4.341, 6.862, 6.795], [4.889, 5.607, 5.89], [1.762, 8.827, 14.349], [9.337, 5.275, 5.817], [9.712, 3.651, 9.062], [4.34, 1.56, 11.101], [0.046, 7.358, 6.829], [2.326, 5.066, 10.438], [8.862, 4.408, 10.244], [7.828, 9.237, 7.419], [9.376, 9.473, 23.056], [9.101, 6.079, 20.817], [0.588, 3.926, 16.459], [-0.011, 0.723, 22.776], [6.708, 7.722, 24.147], [5.556, 2.473, 24.586], [4.117, 2.471, 23.066], [2.748, 9.464, 24.528], [6.691, 9.471, 20.596], [0.304, 5.973, 24.592], [8.272, 5.805, 17.848], [5.557, 5.976, 24.586], [6.414, 4.382, 18.855], [9.093, 2.46, 20.978], [6.708, 4.224, 24.152], [2.747, 5.968, 24.54], [8.796, 7.958, 18.837], [-0.01, 4.221, 22.779], [9.374, 2.473, 23.059], [5.054, 9.339, 19.173], [2.711, 0.721, 22.581], [5.237, 4.221, 22.77], [2.748, 2.463, 24.545], [6.409, 7.202, 14.093], [9.375, 5.973, 23.055], [3.931, 2.472, 20.777], [0.305, 2.47, 24.596], [5.714, 2.714, 17.064], [8.745, 0.746, 18.667], [9.806, 4.169, 19.094], [6.641, 9.162, 17.143], [10.188, 2.747, 17.628], [8.013, 4.157, 20.458], [3.894, 9.159, 20.757], [2.498, 7.515, 20.574], [5.238, 7.719, 22.761], [4.119, 5.969, 23.066], [2.714, 7.709, 22.58], [7.995, 2.477, 24.524], [7.576, 7.612, 20.557], [3.812, 4.251, 18.842], [3.854, 5.969, 21.01], [1.456, 7.718, 24.165], [1.455, 4.218, 24.172], [7.964, 4.223, 22.567], [9.317, 9.793, 20.862], [6.903, 4.375, 16.841], [7.964, 0.727, 22.567], [6.705, 0.724, 24.149], [6.681, 2.567, 20.495], [1.96, 8.422, 17.621], [7.996, 9.474, 24.517], [4.97, 5.858, 19.408], [0.887, 1.779, 19.068], [7.711, 0.747, 20.476], [2.712, 4.211, 22.588], [0.306, 9.471, 24.593], [4.121, 9.469, 23.058], [6.115, 7.577, 19.044], [1.457, 0.719, 24.167], [0.638, 9.844, 17.479], [-0.008, 7.724, 22.771], [5.151, 2.663, 19.178], [5.557, 9.473, 24.579], [7.996, 5.977, 24.519], [1.218, 8.729, 19.646], [7.966, 7.721, 22.564], [5.836, 0.711, 18.888], [-0.023, 2.116, 13.493], [5.235, 0.723, 22.764], [0.052, 10.438, 19.266], [10.141, 6.17, 18.921], [0.66, 7.826, 13.756], [8.286, 2.999, 17.04], [2.088, 3.707, 20.323], [0.395, 5.601, 14.951], [9.958, 0.768, 14.336], [1.114, 10.301, 14.512], [9.843, 1.182, 16.06], [7.966, 1.134, 14.298], [6.57, 5.864, 20.798], [4.871, 8.608, 15.558], [3.215, 8.901, 13.553], [0.72, 6.797, 17.345], [1.272, 5.934, 20.109], [5.755, 0.029, 14.773], [6.201, 6.54, 16.671], [7.665, 7.578, 17.29], [7.15, 0.976, 16.775], [3.86, 9.438, 17.484], [7.157, 5.62, 14.076], [8.385, 5.117, 15.319], [9.459, 9.783, 13.165], [7.675, 8.165, 11.863], [2.421, 8.12, 15.657], [5.962, 4.592, 14.854], [1.733, 4.954, 13.196], [9.421, 8.015, 12.572]]}, "notes_on_the_results": {"known_limit": "Where our DFT code holds a lanthanide's 4f shell in the core, it uses pslibrary's PAW files with an added f projector. That projector was set by agreement with VASP, so a repeat in VASP isn't wholly independent. "}, "run_times": ["melt and quench of 2 cells with the learned potential PET-MAD, 64 runs (170 atoms): 2,472 to 7,018 s each on 4 vCPUs (AMD EPYC, Intel Xeon).", "r²SCAN relaxation in our DFT code, 126 runs (170 atoms): 130 to 1,284 s each on 16 vCPUs (AMD EPYC, Intel Xeon).", "HSE06 single point in our DFT code, 4 runs (170 atoms): 498 to 1,972 s each on 16 vCPUs (AMD EPYC, Intel Xeon)."]}